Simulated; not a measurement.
{"film": "Mo2N", "face": "β-Mo₂N(001)", "precursor": "MoI4", "co_reactants": ["NH3", "H2"], "about": "A calculated cycle of thermal atomic layer deposition (ALD), in growth on one face of the film itself, so it says nothing of nucleation on another material. Its values are calculated, and use a measurement only where they say so. The precursor and the process may never have been tried, and volatility wasn't calculated. * marks an adsorbed species, (g) a gas and (s) a solid. Formulas show which atoms are joined, and no multiple bonds.", "caveat": "In rev-vdW-DF2's tests of this slab with Cl, CO and an adatom, a finer k-mesh than the energies' moved an energy of adsorption by up to 0.03 eV (1.3%), a wider cell (where the site was the same) by 0.01 eV (0.4%), and more held layers by 0.01 eV (0.6%), where the percentages are of those energies' mean size. In rev-vdW-DF2 3.5% of the bulk crystal's phonon modes are imaginary, down to 125i cm⁻¹, so it may distort, though this slab didn't. By that functional's static energies this ending would take up more N wherever the film is stable, so a lone fragment here binds to a face that would probably be partly covered. Vibrations are taken on a rigid slab, so by the reduced mass the stretch of a bond to one of its N, other than H's, can be a quarter or more too low. The film is taken to be this form of the crystal, though it may grow in another, or be amorphous.", "series": ["Thermal ALD on β-Mo₂N(001) with NH3 and then H2, in which the metal's precursor changes", "Thermal ALD on β-Mo₂N(001) from MoI4, in which the co-reactant changes", "Thermal ALD from MoI4 and NH3 and then H2, in which the film or its face changes"], "conditions": "MoI4 at 10 Pa for 2 s, then NH3 at 100 Pa for 10 s, then H2 at 100 Pa for 10 s, each followed by 5 s in vacuum.", "method": {"slab": "The slab was cut from the crystal at rev-vdW-DF2's lattice (a = 4.244, c = 7.987 Å), and is 10.3 Å thick, with its lowest 67% of atoms held and Mo and N outermost. In rev-vdW-DF2 it had the lowest surface energy of 12 endings with the film's own formula, of 8 low-index faces that aren't polar, each in its smallest cell.", "dft": "Plane-wave PAW DFT in our DFT code. Each adsorbed fragment and each step was calculated alone on a slab about 11 to 14 Å wide. Learned potentials proposed poses and paths, and rev-vdW-DF2 gave the structures and the adsorbates' harmonic vibrations. r²SCAN+rVV10, optB88-vdW and RPBE are single points on those. optB88-vdW is close kin to rev-vdW-DF2, so their agreement shows little. RPBE has no dispersion, and can leave a molecule unbound on those structures, which acts as a false barrier to its landing, so its kinetics means little for bulky precursors.", "network": "The steps were listed by rule: the loss of each ligand, the scissions of small fragments, chosen transfers of H and of ligands, and the ways to volatile products. A step outside that list may be faster. A metal complex or silane that any of our cycles doses is taken only in the pose in which it lands, even where a step makes it on the face. Some have a form that is lower by 0.2 to about 2 eV, so such a step can be far too slow. On a nitride the metal can also take one NH3, or a fragment of it, which may have fewer H as ligands leave. It keeps that while its other ligands leave in one assumed order. The metal and its N then join a nitride as at a kink, bare or with one adsorbed O, or in the further run with one halogen, and nitrides can grow in every run. No N bridges two adsorbed metal atoms, and the slab's own N can be bonded to, but leaves only by way of the solid. An amine or a hydrazine gives the metal N only by breaking on the face. For crowding, species with only N, H and the metal count as a co-reactant's, whichever reactant brought their N.", "rates": "Harmonic transition-state theory, on the adsorbates' own modes less a saddle's lowest, with those under 50 cm⁻¹ raised to that, and ideal gases with their full entropy. There's no tunnelling, and equivalent paths count once. Diffusion and a molecule's landing in its adsorbed state are assumed to have no barrier. An atom joins or leaves a solid, with no barrier, as a bare adatom. On a flat face a lone one usually lies well above the solid, so the last ligand may leave more easily at a real step or island. A metal atom can also do so with one of the face's O, as at a kink, and in a further run with one halogen. Either can give etching, which may or may not be real. Where DFT's layers of a compound film's own elements, or of Al or Zn, gather into islands, atoms also pass straight between those and the solids, which can speed etching as well as growth, though a step's values are a lone adatom's. Other atoms first have to leave theirs.", "simulation": "Our own mean-field rate equations, with 15 sites a nm² and nothing fitted to measurements, ran from the clean face for up to 100 cycles. Residues can go on building up for thousands, so even a growth that isn't marked as still changing may later fall, or stop. By-products never return, one with a metal, Si or B but no C or H leaves no faster than its vapour pressure in that functional allows (where it isn't also a reactant, and the calculated solids and 100 Pa of O2 can make it up; RPBE's is often many powers of ten above the others', and can give false etching), and the face keeps its structure. In a cycle, residues stay on top and block the face, and a solid that their chemical potentials favour is only noted. The precursor was also run by itself, on the steps that all its cycles on this face share, and once more with its metal's carbides, nitrides, oxides and phosphides free to grow and one atomic layer of the film within reach. Any carbon of its own can also become graphite, with no barrier, in a third such run, and in no other. In those three its own O, and its N except on a nitride, are crowded as its other fragments are. No other solid has a surface of its own, so the model can miss the growth of an oxide that ends a real window. The cycles ended sooner only where they repeated exactly, or were very slow to integrate. Any others are marked as still changing if their deposit varied by over 5% plus 0.005 atoms a nm² in the last 30, unless they swing. A swing's mean can depend on the time steps. The metal and each calculated compound of the film's two elements can grow, with no barrier to nucleation or to mixing, though a bare metal atom reaches a compound only through its pure solid, and one atomic layer of the earlier film can react in each cycle, or in the whole of a reactant's run by itself. Many windows rest on that depth. Bare foreign adatoms that are under 1e-20 a site name no solid, unless the face also holds islands of them, or bare carbon chains.", "crowding": "A fragment's binding weakens as in DFT's layers of it, or of one with the same two or more atoms other than H, and steeply beyond the densest, which a small cell can make too sharp for a large ligand. Any other, and NH3, is raised by the layer's spreading pressure times its van der Waals footprint, and if it's volatile by at most its binding. Any attraction in DFT's layers is left out, unless single atoms gather into islands. A gas with a calculated vapour pressure counts as volatile above 1e-4 Pa, a sharp switch that can itself start or stop the growth. Only this cycle's own layers lend their curves, so another cycle on this face may crowd the same fragment differently. A molecule that may lie on top of the layer takes almost no room, so one that evaporates slowly can pile up past a layer. A metal complex's saddle is raised as its reactants are, and any other by the mean of its two sides. There are no hydrogen bonds between unlike species, so NH3 and H2O are hindered too much. In 5678 of our rev-vdW-DF2 calculations of a fragment or a saddle in a layer of another, made after this rule was chosen, the mean rise was 0.52 eV, and 0.80 eV by this rule, whose mean error was 0.50 eV (77% of the rises' mean size). 40% of those layers were of O, CO, Cl or F, and 75% on pure metals. A full layer can jam, since a step's products need their whole size in it, which can give a false lack of growth. Growth can be very sensitive to those sizes: making one residue 7% smaller cut one cycle's a hundredfold, and giving fragments that differ only in H their own sizes, in place of one, moved some onsets by over 200 K, in several functionals alike. The model also assumes that H crowds only H, that bare metal atoms crowd only each other, that a co-reactant's own O, N, halogen, Si, B, Al or Zn species crowd only each other (but for O beside a halide or oxide precursor), and that all the rest crowd each other. In DFT's layers those groups do crowd each other. The assumption stands in for a real layer's defects and for reactions on top of it, so the groups' amounts can add up to more than a real face holds. One further run has a single group."}, "checks_against_measurements": ["This model missed our pass mark against published processes (70% of each outcome right, and temperatures within 50 K, better than guessing their median and 75% in order). So did an earlier version, whose cases guided its changes. It ran at its own doses, on flat faces, and is fitted to no case, but wasn't built blind to any. Growth counted, self-limited or not, at any temperature that the paper tried, unless one foreign solid stayed favoured. The figures are rev-vdW-DF2's. Its new cases are too few for a pass. Of 6 processes that grew the metal, it grew it in 3, but all of those are just old cases with one more dose. In 6 that grew an oxide or a nitride, it grew no metal, but nothing else either. For 7 precursors, its temperatures of decomposition were a mean 219 K from the published ones (42% of the absolute temperature; +162 K with its sign), or 120 K (23%; +40 K) if their carbon can become graphite, against 85 K for guessing their median. Many of the published ones are only upper bounds, and one is disputed. On the old cases, which are no test of the changes, it grew the metal in 19 of the 24 that did (RPBE in 4, and rev-vdW-DF2 in 2 if every adsorbate crowds every other), and wrongly in 3 of the 11 that didn't. It was off by 78 K (16%; +58 K) in 18 lowest reported temperatures of growth, against 47 K for guessing, and by 267 K (50%; +255 K) in 8 of decomposition, or 126 K (24%; +37 K) with graphite, against 86 K. Temperatures outside 50 to 650 °C count as those ends, and without graphite 9 of the 15 precursors didn't decompose below 650 °C. Most of the processes that grew the metal burn the ligands of Ru, Rh or Ir, and none confirms the model's growth from a chloride, or of a silicide or an aluminide.", "The model also missed our pass mark on published processes for Co, Cu, Ni, Pt, W and four nitrides, with no silicide or aluminide among them. They were listed beforehand, but the model was then changed after runs on closely related cycles, and a few weren't calculated. In rev-vdW-DF2 it grew the metal in 13 of 15 that did (7 if every adsorbate crowds every other, and 4 in RPBE), though two of those were only a Cu precursor's own decomposition. The count stayed at 13 until more of nitrogen's steps were added, which made it 14, but that came after these results had been seen, so the gain is no test. It grew the metal in just 2 of 12 more that had been set aside as poorer tests. It grew a conducting nitride in 2 of 10 that did, and only from 450 °C. Of 28 that gave an oxide, another nitride or nothing, it wrongly grew the conductor in 11 (4 with that crowding), and nothing in 14. With O₂ or O₃ as the only co-reactant, all 12 processes of Co, Cu, Ni and W really gave oxides, but it gave the metal in 7. It was off by a mean 122 K (23% of the absolute temperature; +89 K with its sign) in 11 lowest reported temperatures of growth, most of all on the nitrides, against 79 K for guessing their median. In 11 temperatures of decomposition, many only bounds and none on Cu or Ni, it was off by 264 K (51%; +264 K), or 135 K (26%; +84 K) with graphite, against 66 K. Those figures count as 650 °C the 2 that didn't grow below that, and the 7 that didn't decompose (1 with graphite).", "Against the tabulated enthalpies of 26 whole reactions of 12 precursors (halides, carbonyls and RuO₄), for each molecule of precursor, the mean absolute error was 1.57 eV (47% of the mean size) in rev-vdW-DF2, 1.59 (47%) in r²SCAN+rVV10, 1.94 (57%) in optB88-vdW and 1.76 (52%) in RPBE. Every one was too far uphill in every method, so the methods' spread doesn't show this error. VASP repeated three of them in all but RPBE, and was a further 0.05 to 0.36 eV uphill (2% to 13% of the error). In rev-vdW-DF2, 93 differences between them of over 0.3 eV (5.1 on average) were 15% off, and 95% had the right sign. So rev-vdW-DF2 missed our pass mark (0.5 eV and 15%). For 3 that burn two precursors' ligands, the mean absolute error was 5.53 eV (8.9% of the mean size) in rev-vdW-DF2, 4.46 (7.1%) in r²SCAN+rVV10, 5.67 (9.1%) in optB88-vdW and 4.88 (7.8%) in RPBE. So rev-vdW-DF2 missed our pass mark (the same).", "Against 15 barriers of small molecules on Ru, Rh, Ir and NiAl, derived from measurements (three are those of functionals that match molecular beams, one of them RPBE), the mean absolute error was 0.41 eV (46% of the mean size) in rev-vdW-DF2, 0.50 (55%) in r²SCAN+rVV10, 0.35 (39%) in optB88-vdW and 0.16 (18%) in RPBE. On average rev-vdW-DF2 put the 7 from the gas 0.56 eV (77%) too low, the 5 splittings on the surface 0.29 eV (31%) too low and the 3 recombinations 0.28 eV (22%) too high. In rev-vdW-DF2, 29 differences between them of over 0.2 eV (0.87 on average) were 58% off, and 86% had the right sign. So rev-vdW-DF2 missed our pass mark (0.2 eV and 25%, with differences under 50% off and 85% right in sign). RPBE met it. Trends between faces are barely tested. No measured case had a halogen, a precursor or a large ligand, or was on Mo or a silicide.", "Against 9 binding energies of H, O and small molecules on Ru, Rh and Ir, derived from measurements, the mean absolute error was 0.33 eV (29% of the mean size) in rev-vdW-DF2, 0.49 (43%) in r²SCAN+rVV10, 0.33 (29%) in optB88-vdW and 0.29 (25%) in RPBE. In rev-vdW-DF2, all of them were too strong. RPBE's error is mostly that of NH₃ and two alkanes, which it binds too weakly or not at all. In rev-vdW-DF2, 7 differences between them of over 0.2 eV (0.61 on average) were 25% off, and 100% had the right sign. So rev-vdW-DF2 missed our pass mark (0.2 eV and 25%, with differences under 50% off and 85% right in sign). Trends between faces are barely tested. No measured case had a halogen, a precursor or a large ligand, or was on Mo or a compound."], "this_network": {"fragments": 51, "steps": {"with a saddle": 70, "with no saddle on their lowest proposed path": 7, "with an estimated top": 24, "dropped, since a fragment of theirs falls apart by itself": 2, "left out for want of a value": 10}, "layers": 7, "left_out_such_as": ["Mo(NH2)I4* + H* → Mo(NH2)I3* + HI*", "Mo(NH)I4* → Mo(HI)NI3*", "Mo(NH)I4* → MoI4* + NH*", "Mo(NH)I4* + H* → Mo(NH)I3* + HI*", "Mo(NH2)I3* → Mo(HI)(NH)I2*", "Mo(NH2)I3* + H* → Mo(NH2)I2* + HI*"]}, "how_steps_are_given": "Each functional's list is the reaction energy and the barrier (electronic, in eV), and log10 of the rate constant per second at 200, 300 and 400 °C. All are for the bare face, and count from reactants that lie apart, so crowding changes them. A rate is the constant times each reactant's coverage, and a landing's is for one site at its dose's pressure. The bonds and the prefactor are rev-vdW-DF2's, and the prefactor goes with the electronic barrier at 300 °C. The lists of fastest steps rank only scissions, chosen transfers and desorption, and not additions or most other reverse steps, which may be faster.", "cycle": {"simulation": "rev-vdW-DF2's at 325 °C", "outcome": "growth, off the film's composition; the deposit rises steeply with a longer dose of MoI4, to several layers", "its last cycle's balance for each Mo atom, to two figures, without traces but with side reactions, which an endless supply of gas can make huge": "MoI4(g) + NH3(g) → MoN(s) + 1.5 H2(g) + 2 I2(g)", "doubt": "For its gases to leave at 325 °C, the model's crowding has to weaken their binding: I2's by at least 3.4 eV. On a real face they may stay, or react in another way.", "route": "One closed route along that cycle's net flows, for one unit of MoN. Others run beside it, so its net reaction needn't be the balance. On balance this route takes up no H2.", "net": {"reaction": "MoI4(g) + NH3(g) → MoN(s) + 3/2 H2(g) + 2 I2(g)", "electronic energy, and free energy at 200, 300 and 400 °C with each gas at 1 bar, in eV": {"rev-vdW-DF2": [0.68, -0.24, -0.36, -0.48], "r²SCAN+rVV10": [1.37, 0.45, 0.33, 0.21], "optB88-vdW": [0.81, -0.11, -0.23, -0.35], "RPBE": [1.64, 0.72, 0.6, 0.48]}, "agreement": "The functionals disagree on the sign at 300 °C, where they differ by up to 0.96 eV, or 253% of its mean size."}, "doses": [{"dose": "MoI4", "sum": "MoN(s) + MoI4(g) → Mo2N(s) + 2 I2(g)", "steps": [{"step": "MoI4(g) → MoI2* + 2 I*", "note": "No minimum was found for MoI4*, whose pieces stand for it.", "rev-vdW-DF2": [-7.53, 0.0, 3.5, 3.5, 3.4], "r²SCAN+rVV10": [-7.86, 0.0, 3.5, 3.5, 3.4], "optB88-vdW": [-7.4, 0.0, 3.5, 3.5, 3.4], "RPBE": [-4.87, 0.0, 3.5, 3.5, 3.4]}, {"step": "MoI2* + I* → MoI3*", "rev-vdW-DF2": [0.95, 1.39, -2.4, 0.2, 2.0], "r²SCAN+rVV10": [0.99, 1.19, -0.3, 1.9, 3.5], "optB88-vdW": [0.93, 1.25, -0.9, 1.4, 3.0], "RPBE": [0.99, 1.12, 0.4, 2.5, 4.0], "bonds_at_the_saddle": "Mo–I 2.79 Å", "log10_prefactor": 12.4}, {"step": "2 I* → I2(g)", "times": "2", "note": "No minimum was found for I2*, whose pieces stand for it.", "rev-vdW-DF2": [5.41, 5.41, -41.5, -31.6, -24.7], "r²SCAN+rVV10": [5.85, 5.85, -46.2, -35.5, -28.0], "optB88-vdW": [5.37, 5.37, -41.1, -31.3, -24.4], "RPBE": [4.12, 4.12, -27.8, -20.3, -15.1], "log10_prefactor": 15.9}, {"step": "MoNI3* → MoNI2* + I*", "rev-vdW-DF2": [-0.45, 0.04, 11.9, 12.0, 12.0], "r²SCAN+rVV10": [-0.48, 0.04, 11.9, 12.0, 12.0], "optB88-vdW": [-0.4, 0.04, 11.9, 12.0, 12.0], "RPBE": [-0.42, 0.05, 11.7, 11.9, 11.9], "bonds_at_the_saddle": "Mo–I 3.31 Å", "log10_prefactor": 12.3}, {"step": "MoNI2* → MoNI* + I*", "rev-vdW-DF2": [-0.56, 0.01, 12.2, 12.2, 12.2], "r²SCAN+rVV10": [-0.55, 0.02, 12.1, 12.1, 12.1], "optB88-vdW": [-0.53, 0.01, 12.1, 12.1, 12.2], "RPBE": [-0.76, 0.03, 11.9, 12.0, 12.0], "bonds_at_the_saddle": "Mo–I 3.30 Å", "log10_prefactor": 12.3}, {"step": "MoNI* → MoN* + I*", "rev-vdW-DF2": [0.11, 0.22, 10.1, 10.5, 10.8], "r²SCAN+rVV10": [0.21, 0.27, 9.5, 10.0, 10.4], "optB88-vdW": [0.13, 0.23, 10.0, 10.4, 10.7], "RPBE": [0.45, 0.45, 8.3, 9.2, 9.9], "bonds_at_the_saddle": "Mo–I 3.54 Å", "log10_prefactor": 12.4}, {"step": "MoN* → MoN(s), as at a kink, with no saddle by assumption", "reaction_energy_eV": {"rev-vdW-DF2": -1.64, "r²SCAN+rVV10": -1.71, "optB88-vdW": -1.57, "RPBE": -1.44}}, {"step": "2 MoN(s) → Mo2N(s) + N*", "reaction_energy_eV": {"rev-vdW-DF2": -0.16, "r²SCAN+rVV10": -0.08, "optB88-vdW": -0.11, "RPBE": -0.35}}, {"step": "MoI3* + N* → MoNI3*", "note": "Its top isn't a converged saddle, but is held where a learned potential's was.", "rev-vdW-DF2": [-0.56, 0.52, 6.7, 7.7, 8.3], "r²SCAN+rVV10": [-0.62, 0.47, 7.2, 8.1, 8.7], "optB88-vdW": [-0.58, 0.51, 6.8, 7.7, 8.4], "RPBE": [-0.56, 0.56, 6.3, 7.4, 8.1], "log10_prefactor": 12.2}]}, {"dose": "NH3", "sum": "Mo2N(s) + NH3(g) → 2 MoN(s) + 3/2 H2(g)", "steps": [{"step": "NH3(g) → NH3*", "rev-vdW-DF2": [-1.28, 0.0, 5.3, 5.2, 5.2], "r²SCAN+rVV10": [-1.35, 0.0, 5.3, 5.2, 5.2], "optB88-vdW": [-1.3, 0.0, 5.3, 5.2, 5.2], "RPBE": [-0.73, 0.0, 5.3, 5.2, 5.2]}, {"step": "NH3* → NH2* + H*", "times": "2", "rev-vdW-DF2": [-0.25, 1.12, 2.8, 4.5, 5.7], "r²SCAN+rVV10": [-0.26, 1.17, 2.3, 4.1, 5.3], "optB88-vdW": [-0.2, 1.15, 2.4, 4.2, 5.4], "RPBE": [-0.05, 1.24, 1.5, 3.4, 4.8], "bonds_at_the_saddle": "N–H 1.48 Å", "log10_prefactor": 14.3}, {"step": "2 NH2* → NH3* + NH*", "rev-vdW-DF2": [-0.03, 0.71, 6.8, 7.9, 8.6], "r²SCAN+rVV10": [0.11, 0.73, 6.6, 7.7, 8.5], "optB88-vdW": [-0.01, 0.72, 6.6, 7.8, 8.5], "RPBE": [-0.04, 0.65, 7.3, 8.3, 9.0], "bonds_at_the_saddle": "N–H 1.39 Å, N–H 1.22 Å", "log10_prefactor": 14.1}, {"step": "NH* → H* + N*", "rev-vdW-DF2": [-0.07, 1.09, 2.9, 4.7, 6.0], "r²SCAN+rVV10": [-0.04, 1.09, 2.9, 4.7, 5.9], "optB88-vdW": [-0.01, 1.12, 2.5, 4.4, 5.7], "RPBE": [0.01, 1.11, 2.6, 4.5, 5.8], "bonds_at_the_saddle": "N–H 1.45 Å", "log10_prefactor": 14.3}, {"step": "Mo2N(s) + N* → 2 MoN(s)", "reaction_energy_eV": {"rev-vdW-DF2": 0.16, "r²SCAN+rVV10": 0.08, "optB88-vdW": 0.11, "RPBE": 0.35}}, {"step": "2 H* → H2*", "times": "3/2", "rev-vdW-DF2": [0.37, 0.56, 6.6, 7.8, 8.6], "r²SCAN+rVV10": [0.29, 0.45, 7.8, 8.8, 9.4], "optB88-vdW": [0.26, 0.44, 7.8, 8.8, 9.4], "RPBE": [0.26, 0.42, 8.0, 8.9, 9.6], "bonds_at_the_saddle": "H–H 1.35 Å", "log10_prefactor": 12.7}, {"step": "H2* → H2(g)", "times": "3/2", "rev-vdW-DF2": [0.58, 0.58, 9.6, 10.5, 11.2], "r²SCAN+rVV10": [0.69, 0.69, 8.4, 9.5, 10.3], "optB88-vdW": [0.55, 0.55, 9.9, 10.7, 11.3], "RPBE": [0.33, 0.33, 12.3, 12.7, 13.0], "log10_prefactor": 15.6}]}]}, "competing_reactions": {"fastest_steps_of_each_reactant_and_ligand": {"NH3*": [{"step": "NH3* + NH* → 2 NH2*", "rev-vdW-DF2": [0.03, 0.74, 5.2, 6.3, 7.1], "r²SCAN+rVV10": [-0.11, 0.61, 6.5, 7.4, 8.0], "optB88-vdW": [0.01, 0.73, 5.3, 6.4, 7.2], "RPBE": [0.04, 0.69, 5.6, 6.7, 7.4], "bonds_at_the_saddle": "N–H 1.39 Å, N–H 1.22 Å", "log10_prefactor": 12.8}, {"step": "NH3* + N* → NH2* + NH*", "rev-vdW-DF2": [-0.19, 0.85, 4.3, 5.6, 6.5], "r²SCAN+rVV10": [-0.21, 0.8, 4.8, 6.0, 6.9], "optB88-vdW": [-0.2, 0.87, 4.0, 5.3, 6.3], "RPBE": [-0.06, 0.88, 3.9, 5.3, 6.2], "bonds_at_the_saddle": "N–H 1.20 Å, N–H 1.45 Å", "log10_prefactor": 13.0}, {"step": "NH3* → NH3(g)", "rev-vdW-DF2": [1.28, 1.28, 2.6, 4.8, 6.3], "r²SCAN+rVV10": [1.35, 1.35, 1.9, 4.2, 5.7], "optB88-vdW": [1.3, 1.3, 2.5, 4.7, 6.2], "RPBE": [0.73, 0.73, 8.5, 9.7, 10.4], "log10_prefactor": 16.1}, {"step": "NH3* → NH2* + H*", "values": "as above"}], "H2*": [{"step": "H2* → 2 H*", "rev-vdW-DF2": [-0.37, 0.18, 12.2, 12.4, 12.6], "r²SCAN+rVV10": [-0.29, 0.15, 12.5, 12.7, 12.8], "optB88-vdW": [-0.26, 0.19, 12.2, 12.4, 12.6], "RPBE": [-0.26, 0.17, 12.4, 12.6, 12.7], "bonds_at_the_saddle": "H–H 1.35 Å", "log10_prefactor": 14.0}, {"step": "H2* → H2(g)", "values": "as above"}]}, "the_precursor_alone": {"about": "One dose and purge of the precursor on the clean face at 400 °C, in rev-vdW-DF2's simulation.", "gases_given_off_less_taken_up_per_nm2": {"I2(g)": 22, "MoI4(g)": -12, "I(g)": 0.21, "MoI3(g)": 0.048}, "left_on_each_nm2": {"I*": 5.6, "N*": 5.0}, "doubt": "For its gases to leave at 400 °C, the model's crowding has to weaken their binding: I2's by at least 3.2 eV and I's by at least 1.8 eV. On a real face they may stay, or react in another way.", "one_of_its_routes": "MoI4(g) → Mo(s) + 2 I2(g)", "steps": [{"step": "MoI4(g) → MoI2* + 2 I*", "values": "as above"}, {"step": "MoI2* → MoI* + I*", "rev-vdW-DF2": [-0.14, 0.07, 11.7, 11.9, 12.0], "r²SCAN+rVV10": [-0.05, 0.11, 11.3, 11.5, 11.6], "optB88-vdW": [-0.09, 0.1, 11.4, 11.6, 11.7], "RPBE": [0.07, 0.22, 10.1, 10.5, 10.8], "bonds_at_the_saddle": "Mo–I 3.19 Å", "log10_prefactor": 12.5}, {"step": "MoI* → Mo* + I*", "rev-vdW-DF2": [-0.14, 0.15, 11.0, 11.3, 11.5], "r²SCAN+rVV10": [0.02, 0.17, 10.8, 11.1, 11.3], "optB88-vdW": [-0.1, 0.14, 11.1, 11.4, 11.5], "RPBE": [-0.03, 0.1, 11.5, 11.7, 11.8], "bonds_at_the_saddle": "Mo–I 3.20 Å", "log10_prefactor": 12.6}, {"step": "2 I* → I2(g)", "times": "2", "values": "as above"}, {"step": "Mo* → Mo(s)", "reaction_energy_eV": {"rev-vdW-DF2": -2.04, "r²SCAN+rVV10": -2.27, "optB88-vdW": -1.96, "RPBE": -2.14}}]}, "by_thermodynamics": {"about": "Each reactant's most favourable overall reaction by itself or with the film, whatever its rate, among the calculated solids and this network's gases, by rev-vdW-DF2's free energy at 300 °C.", "MoI4": {"reaction": "Mo2N(s) + MoI4(g) → 2 MoI2(s) + MoN(s)", "electronic energy, and free energy at 200, 300 and 400 °C with each gas at 1 bar, in eV": {"rev-vdW-DF2": [-2.75, -1.49, -1.24, -0.99], "r²SCAN+rVV10": [-2.75, -1.49, -1.24, -1.0], "optB88-vdW": [-2.88, -1.62, -1.37, -1.12], "RPBE": [-1.06, 0.2, 0.45, 0.7]}, "agreement": "The functionals disagree on the sign at 300 °C, where they differ by up to 1.82 eV, or 169% of its mean size."}, "NH3": {"reaction": "Mo2N(s) + NH3(g) → 2 MoN(s) + 3/2 H2(g)", "electronic energy, and free energy at 200, 300 and 400 °C with each gas at 1 bar, in eV": {"rev-vdW-DF2": [-0.3, -0.66, -0.67, -0.69], "r²SCAN+rVV10": [-0.24, -0.6, -0.61, -0.63], "optB88-vdW": [-0.39, -0.75, -0.76, -0.78], "RPBE": [0.36, 0.0, -0.01, -0.03]}, "agreement": "The functionals agree on the sign at 300 °C, where they differ by up to 0.75 eV, or 146% of its mean size."}, "H2": "none"}, "decomposition_in_the_gas": {"method": "Single points in Gaussian bases in our DFT code, on PBE0-D3(BJ) structures, for the single steps that a search with the learned potential OrbMol-v2 found likeliest. Saddles have transition-state theory's rates, and bonds that break without one a ceiling, from rejoining at every collision. The rates are for 10 Pa of the vapour in 100 Pa of N2, and are forward ones alone, so less is lost where the products rejoin. Surfaces, chains and routes of several steps aren't counted, and can be far faster. Against 5 measured rates of silanes' and aluminium alkyls' eliminations at high pressure, the rates were off by a mean factor of 18.1 in ωB97M-V, 19.8 in PBE0-D3(BJ) and 86.0 in r²SCAN-D4. As free-energy barriers, in ωB97M-V, 8 differences between them of over 0.2 eV (0.68 on average) were 29% off, and 100% had the right sign. So ωB97M-V missed our pass mark (tenfold, with differences under 50% off and 85% right in sign). No transition metal's rate was checked, nor the slowing at low pressure. These rates aren't in the simulation.", "MoI4": {"fastest_at_400_°C": "MoI4 → MoI3 + I", "doubts": ["Some of these results are doubtful; see the notes after them."], "log10 of a ceiling on the calculated channels' forward rate per second at 200, 300 and 400 °C": {"ωB97M-V": [-5.8, -2.7, -0.6], "PBE0-D3(BJ)": [-8.7, -5.0, -2.5], "r²SCAN-D4": [-10.2, -6.2, -3.5], "ωB97M(2)": [-9.8, -5.8, -3.2], "CCSD(T)": [-8.4, -4.8, -2.3]}, "notes_on_the_results": {"doubts": ["ωB97M-V's energy of MoI4 → MoI3 + I is 27 kJ/mol below CCSD(T)'s 251 (both electronic), so the main value is unsure."]}}, "NH3": {"fastest_at_400_°C": "NH3 → NH2 + H", "log10 of a ceiling on the calculated channels' forward rate per second at 200, 300 and 400 °C": {"ωB97M-V": [-38.2, -29.6, -23.6], "PBE0-D3(BJ)": [-36.8, -28.6, -22.7], "r²SCAN-D4": [-36.3, -28.1, -22.3], "ωB97M(2)": [-38.4, -29.8, -23.8], "CCSD(T)": [-37.9, -29.4, -23.5]}}, "H2": {"fastest_at_400_°C": "H2 → 2 H", "log10 of a ceiling on the calculated channels' forward rate per second at 200, 300 and 400 °C": {"ωB97M-V": [-39.8, -31.6, -25.8], "PBE0-D3(BJ)": [-38.0, -30.1, -24.5], "r²SCAN-D4": [-39.4, -31.3, -25.6], "ωB97M(2)": [-39.8, -31.6, -25.8], "CCSD(T)": [-40.2, -31.9, -26.1]}}}}, "simulated_growth": {"about": "Simulated every 25 °C. Growth is the metal's atoms a nm² in the last cycle, and counts from 0.15. It's unlimited, as in chemical vapour deposition, if it's over 30 or if a dose of the precursor by itself still deposits over a quarter as much after 200 to 1,900 s of it, on the shared steps, which lack any traps or routes that this cycle's add. That deposit may then still be changing, by tenfold or more. What one reactant deposits otherwise is named at about that share, and etching is a net loss of the metal. Such rates assume an endless supply of gas. Self-limited growth needn't be saturated, since the cycle may clear the residues that stop a reactant by itself. A window is where growth is self-limited, the metal's share of the deposit is within 9 at.% of the film's, the precursor doesn't go on depositing with its residues, and no foreign solid is named. One is named only if it's favoured at the end of every dose (in unlimited growth, of the precursor's), among the elements and the incomplete set of compounds, nearly all binary, that were calculated. The face also has to hold over one atom a nm² of each of its foreign elements, even if only in whole ligands, so a solid may be favoured within a window too. Of several, the one that gains most for each of its atoms is named, though another may be more stable. Wherever growth passed those tests as self-limited, up to five cycles were also run with the precursor's dose 100 times as long, and likewise with that of any co-reactant with Al or Zn. The precursor's part of a deposit is its metal, and that co-reactant's is all the rest. Unless that part was then under 4.5 atoms a nm², or under 7.5 times the usual growth, whole runs followed with the dose 10 and 100 times as long, and one that swings gives its mean. A rise from one length to the next is steep if each usual dose's length adds over 0.15 atoms a nm², and over a quarter of the usual growth. Growth doesn't count as self-limited where that part passes 45 atoms a nm² (80 for the precursor on a metal, with a co-reactant of Si or B, or with one of Al or Zn where the precursor alone deposits under 0.15) with or after a steep rise, even if it then levels off. Where the hundredfold dose gave under 45, but over 13.5 and over 22.5 times the usual growth, a dose 1,000 times as long was run too, which counts only if its own rise is steep. All those runs start from the clean face, which a longer dose can poison sooner, so a rise can be missed. The amounts are given up to 400 °C, and not for the further runs. All four functionals put every checked deposition from a halide, a carbonyl or RuO4 too far uphill, by about half of its enthalpy's mean size, so a lack of growth, or etching, may be false even where they agree.", "doubt": "On a nitride the model has only some of the states through which a real cycle may run, and the metal has to lose its halogens and organic ligands before it joins the film. That can decide the outcome, so a lack of growth may be false. In rev-vdW-DF2 a deposit of another composition grows at 250 to 650 °C, which doesn't count as the film. At 250 °C the solids gain 1.0 N for each Mo. Any metal from the precursor by itself grows at this compound face's rates, though it would soon cover the face, so such growth may be false. MoI3 leaves as fast as its vapour pressure in the model allows at 400 to 450 °C in rev-vdW-DF2; 425 to 550 °C in r²SCAN+rVV10; 425 to 475 °C in optB88-vdW. That rate is an upper bound, and the pressure can be several powers of ten off, so any etching, onset or end of growth there is unsure. In rev-vdW-DF2 MoI4's dose is over 10,000 times its vapour pressure at 50 to 75 °C, so it would probably just condense there. The model doesn't let it, so any growth there may be false. In rev-vdW-DF2 at 350 to 400 °C a dose converts or removes nearly all of the main solid in the one layer within reach, so with a deeper reach it might go on. Near or below the simulated amounts of N*, DFT's layers rebuild the face or react, so their saturation is unsure, and a real face may go on reacting.", "rev-vdW-DF2": {"outcomes": {"50 to 225 °C": "no growth of Mo2N", "250 °C": "self-limited growth, off the film's composition", "275 to 325 °C": "growth, off the film's composition; the deposit rises steeply with a longer dose of MoI4, to several layers", "350 to 375 °C": "growth, off the film's composition; a dose converts or removes nearly all of the main solid within reach, so the amounts may depend on that assumed depth; the deposit rises steeply with a longer dose of MoI4, to several layers", "400 to 650 °C": "unlimited growth, off the film's composition; a dose converts or removes nearly all of the main solid within reach, so the amounts may depend on that assumed depth"}, "°C": [100, 150, 200, 250, 300, 350, 400], "Mo in a cycle": [0, 0, 0.032, 0.38, 2.4, 12, 35], "N in a cycle": [0, 0, 0.032, 0.38, 2.4, 12, 35], "Mo from the precursor alone": [0, 0, 0, 0.02, 0.23, 1.9, 11], "atoms a nm² in a cycle with longer doses of MoI4": {"250 °C": {"times as long": [1, 10, 100, 1000], "Mo": [0.38, 2.9, 17, 120], "N": [0.38, 2.9, 17, 120]}, "275 °C": {"times as long": [1, 10, 100, 1000], "Mo": [0.97, 8.1, 41, 370], "N": [0.97, 8.1, 41, 370]}, "300 °C": {"times as long": [1, 10, 100], "Mo": [2.4, 15, 110], "N": [2.4, 15, 110]}, "325 °C": {"times as long": [1, 10, 100], "Mo": [5.6, 32, 260], "N": [5.6, 32, 260]}, "350 °C": {"times as long": [1, 10, 100], "Mo": [12, 67, 620], "N": [12, 67, 620]}, "375 °C": {"times as long": [1, 10, 100], "Mo": [20, 140, 1300], "N": [20, 140, 1300]}}, "still_changing_in_the_last_cycle": "50 °C", "at_225_°C_where_the_cycles_give_no_growth": {"left_on_each_nm2": {"N*": 6.4, "I*": 5.3, "MoNI3*": 0.12}, "most_limiting_step": "2 I* → I2(g), in the dose and purge of MoI4. Its barrier on the bare face is 5.41 eV. Made ten times faster both ways, it raises the growth a few cycles later from 0.12 to 0.47, the most of 10 tried that pile up no residue. Over the last 20 of 200 more cycles the mean growth is 0.47 with that haste, and 0.12 without."}}, "r²SCAN+rVV10": {"outcomes": {"50 °C": "no growth of Mo2N, with solid MoI2 favoured", "75 to 275 °C": "no growth of Mo2N", "300 to 350 °C": "self-limited growth, off the film's composition", "375 to 450 °C": "growth, off the film's composition; the deposit rises steeply with a longer dose of MoI4, to several layers", "475 to 500 °C": "growth, off the film's composition; a dose converts or removes nearly all of the main solid within reach, so the amounts may depend on that assumed depth; the deposit rises steeply with a longer dose of MoI4, to several layers", "525 to 650 °C": "unlimited growth, off the film's composition; a dose converts or removes nearly all of the main solid within reach, so the amounts may depend on that assumed depth"}, "°C": [100, 150, 200, 250, 300, 350, 400], "Mo in a cycle": [0, 0, 0, 0.024, 0.22, 1.3, 5.7], "N in a cycle": [0, 0, 0, 0.024, 0.22, 1.3, 5.7], "Mo from the precursor alone": [0, 0, 0, 0, 0, 0.022, 0.18], "atoms a nm² in a cycle with longer doses of MoI4": {"325 °C": {"times as long": [1, 10, 100], "Mo": [0.53, 3.1, 10], "N": [0.53, 3.1, 10]}, "350 °C": {"times as long": [1, 10, 100], "Mo": [1.3, 5.6, 24], "N": [1.3, 5.6, 24]}, "375 °C": {"times as long": [1, 10, 100], "Mo": [3.1, 11, 55], "N": [3.1, 11, 55]}, "400 °C": {"times as long": [1, 10, 100], "Mo": [5.7, 19, 120], "N": [5.7, 19, 120]}}, "still_changing_in_the_last_cycle": "75 °C", "at_275_°C_where_the_cycles_give_no_growth": {"left_on_each_nm2": {"N*": 11, "I*": 5.4, "MoNI3*": 0.052}, "most_limiting_step": "2 I* → I2(g), in the dose and purge of MoI4. Its barrier on the bare face is 5.85 eV. Made ten times faster both ways, it raises the growth a few cycles later from 0.08 to 0.34, the most of 12 tried that pile up no residue. Over the last 20 of 200 more cycles the mean growth is 0.34 with that haste, and 0.08 without."}}, "optB88-vdW": {"outcomes": {"50 °C": "no growth of Mo2N, with solid MoI2 favoured", "75 to 200 °C": "no growth of Mo2N", "225 to 275 °C": "self-limited growth, off the film's composition", "300 to 350 °C": "growth, off the film's composition; the deposit rises steeply with a longer dose of MoI4, to several layers", "375 to 400 °C": "growth, off the film's composition; a dose converts or removes nearly all of the main solid within reach, so the amounts may depend on that assumed depth; the deposit rises steeply with a longer dose of MoI4, to several layers", "425 to 650 °C": "unlimited growth, off the film's composition; a dose converts or removes nearly all of the main solid within reach, so the amounts may depend on that assumed depth"}, "°C": [100, 150, 200, 250, 300, 350, 400], "Mo in a cycle": [0, 0, 0.051, 0.52, 3.6, 11, 29], "N in a cycle": [0, 0, 0.051, 0.52, 3.6, 11, 29], "Mo from the precursor alone": [0, 0, 0, 0.011, 0.14, 1.1, 6.9], "atoms a nm² in a cycle with longer doses of MoI4": {"225 °C": {"times as long": [1, 10, 100], "Mo": [0.18, 1.5, 4.5], "N": [0.18, 1.5, 4.5]}, "250 °C": {"times as long": [1, 10, 100], "Mo": [0.52, 2.9, 13], "N": [0.52, 2.9, 13]}, "275 °C": {"times as long": [1, 10, 100], "Mo": [1.4, 6.3, 28], "N": [1.4, 6.3, 28]}, "300 °C": {"times as long": [1, 10, 100], "Mo": [3.6, 15, 66], "N": [3.6, 15, 66]}, "325 °C": {"times as long": [1, 10, 100], "Mo": [6.8, 27, 160], "N": [6.8, 27, 160]}, "350 °C": {"times as long": [1, 10, 100], "Mo": [11, 48, 380], "N": [11, 48, 380]}, "375 °C": {"times as long": [1, 10, 100], "Mo": [20, 94, 840], "N": [20, 94, 840]}, "400 °C": {"times as long": [1, 10, 100], "Mo": [29, 180, 1800], "N": [29, 180, 1800]}}, "at_200_°C_where_the_cycles_give_no_growth": {"left_on_each_nm2": {"N*": 11, "I*": 5.3, "MoNI3*": 0.088}, "most_limiting_step": "2 I* → I2(g), in the dose and purge of MoI4. Its barrier on the bare face is 5.37 eV. Made ten times faster both ways, it raises the growth a few cycles later from 0.051 to 0.21, the most of 9 tried that pile up no residue. Over the last 20 of 200 more cycles the mean growth is 0.21 with that haste, and 0.051 without."}}, "RPBE": {"outcomes": {"50 to 275 °C": "no growth of Mo2N", "300 to 650 °C": "unlimited growth, off the film's composition"}, "°C": [100, 150, 200, 250, 300, 350, 400], "Mo in a cycle": [0, 0, 0, 0.027, 0.33, 2.9, 18], "N in a cycle": [0, 0, 0, 0, 0.018, 0.071, 0.22], "Mo from the precursor alone": [0, 0, 0, 0, 0.12, 1.8, 15], "at_275_°C_where_the_cycles_give_no_growth": {"left_on_each_nm2": {"N*": 5.7, "I*": 5.6}, "most_limiting_step": "2 I* → I2(g), in the dose and purge of MoI4. Its barrier on the bare face is 4.12 eV. Made ten times faster both ways, it raises the growth a few cycles later from 0.1 to 0.86, the most of 15 tried that pile up no residue. Over the last 20 of 200 more cycles the mean growth is 0.74 with that haste, and 0.1 without."}}, "rev-vdW-DF2, if every adsorbate crowds every other": {"50 to 275 °C": "no growth of Mo2N", "300 to 650 °C": "unlimited growth, off the film's composition"}, "rev-vdW-DF2, if a metal atom can join or leave the film with one halogen, as at a kink": {"50 to 225 °C": "no growth of Mo2N", "250 °C": "self-limited growth, off the film's composition", "275 to 300 °C": "growth, off the film's composition; the deposit rises steeply with a longer dose of MoI4, to several layers", "325 °C": "unlimited growth, off the film's composition", "350 to 525 °C": "unlimited growth, off the film's composition; a dose converts or removes nearly all of the main solid within reach, so the amounts may depend on that assumed depth", "550 to 650 °C": "unlimited growth, off the film's composition"}}, "one_simulated_cycle": {"about": "Cycle 4 of rev-vdW-DF2's simulation at 325 °C, on each nm². Only the largest amounts are given.", "doses": [{"dose": "MoI4", "gases_given_off_less_taken_up": {"I2(g)": 11, "MoI4(g)": -5.6, "I(g)": 0.014}, "left_after_its_purge": {"N*": 5.6, "I*": 5.6}, "change_in_solids": {"Mo2N(s)": 4.1, "MoN(s)": -2.6, "Mo(s)": 0.044}}, {"dose": "NH3", "gases_given_off_less_taken_up": {"H2(g)": 8.5, "NH3(g)": -5.6}, "left_after_its_purge": {"N*": 7.1, "I*": 5.6}, "change_in_solids": {"MoN(s)": 8.2, "Mo2N(s)": -4.1, "Mo(s)": -0.044}}, {"dose": "H2", "gases_given_off_less_taken_up": {"H2(g)": -0.015, "NH3(g)": 0.0095}, "left_after_its_purge": {"N*": 7.1, "I*": 5.6}, "change_in_solids": {}}]}, "simulated_window_up_to_400_°C": {"rev-vdW-DF2": "none", "r²SCAN+rVV10": "none", "optB88-vdW": "none", "RPBE": "none", "agreement": "No functional has one.", "rev-vdW-DF2, if every adsorbate crowds every other": "none", "rev-vdW-DF2, if the steps whose tops weren't found have no barrier": "none", "rev-vdW-DF2, if a metal atom can join or leave the film with one halogen, as at a kink": "none", "self-limited growth, without the window's other conditions": {"rev-vdW-DF2": "250 °C", "r²SCAN+rVV10": "300 to 350 °C", "optB88-vdW": "225 to 275 °C", "RPBE": "none"}}}